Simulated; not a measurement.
{"material": "amorphous Si₀.₈Ti₀.₂O₂ on GaN", "family": "amorphous insulators on GaN and silicon carbide", "design": {"channel": "GaN", "host": "Si", "guest": "Ti", "share": 0.2, "nitrogen": 0}, "what": "one periodic stack of amorphous Si₀.₈Ti₀.₂O₂ and GaN(0001), with two interfaces", "formula": "Ga120Ti8H18N120O89Si32", "method": "Quenched from the melt with the learned potential PET-MAD, and partly relaxed in r²SCAN with the channel's inner planes held. The barriers use this stack's line-up, HSE06 edges for the channel, and dielectric-dependent PBE0 edges for the vibrating glass. The channel is two mirrored halves, whose backs are capped with hydrogen and face each other across a gap.", "check_against_measurements": {"summary": "Barriers for holes were compared with 18 photoemission values from three groups, mostly of simple oxides on GaN. A change of insulator within one group's values was 0.63 eV off, against 1.03 eV for predicting no change, but among the metal oxides alone it was hardly better than predicting no change. Barriers for electrons failed the same check (1.6 eV off, no better than no change), and oxynitrides, the interface's own dipole and the other properties are unchecked.", "properties": {"barrier for holes": {"bar": "missed, with an error in a change of 0.63 eV, where 0.5 was allowed and predicting no change gives 1.03", "least_change_taken_as_resolved": "0.65 eV"}}, "failed": {"barrier for electrons": "an error in a change of 1.63 eV, against a bar of 0.50 and 1.60 for predicting no change"}}, "known_limit": "Against 12 measured cases on GaN and SiC, ten of this method's conduction edges were within about 0.8 eV, as often high as low. MgO's was about 3 eV too low, and that of an oxide of Al and Ti 1.5 eV too high. So a change in the barrier for electrons between insulators was no better than predicting none.", "caveats": ["By our own rule, a cell is partly crystallised if its cations' strongest Bragg peak is over half a perfect crystal's. Glassy ones have 0.15 to 0.4 of it, and some lie between.", "The hybrid's gaps of these glasses can miss those of real films by about 2 eV either way. Silica's is 9.9 eV against a measured 8.9 (Afanas'ev and Stesmans, 2000), and MgO's barriers on GaN are 2.3 eV for holes and 0.1 for electrons, against a measured 1.2 and 2.8 (Supardan and colleagues, 2019)."], "against_photoemission": "This very pair wasn't compared. In the check's SiO₂ on GaN, the barrier for holes is within 0.1 eV of the median of 2 series of measurements (whose values span 1.2 eV). This design may miss by another amount.", "quench_ps": 13.8, "partly_crystallised": false, "strongest_bragg_peak_of_the_cations": 0.247, "barriers_ev": {"electrons": 2.481, "holes": 2.122}, "r2scan_gap_at_one_k_point_ev": 2.395, "largest_force_left_ev_angstrom": 0.056, "structure_from_learned_potential": {"lattice_angstrom": [[9.567, 5.524, 0.0], [-9.567, 5.524, 0.0], [0.0, 0.0, 48.565]], "sites_fractional": [["Ga", 0.0105, 0.5078, 0.5814], ["Ga", 0.1686, 0.8517, 0.5757], ["Ga", 0.0131, 0.9994, 0.5794], ["Ga", 0.1659, 0.3304, 0.5768], ["Ga", 0.336, 0.6753, 0.5758], ["Ga", 0.3337, 0.1649, 0.5761], ["Ga", 0.5031, 0.4978, 0.5786], ["Ga", 0.6663, 0.8299, 0.5759], ["Ga", 0.5064, 0.0037, 0.5757], ["Ga", 0.67, 0.3349, 0.5771], ["Ga", 0.836, 0.6656, 0.5796], ["Ga", 0.8383, 0.1681, 0.5779], ["N", 0.1704, 0.6784, 0.5661], ["N", 0.3427, 0.0037, 0.5625], ["N", 0.1693, 0.1682, 0.5628], ["N", 0.3345, 0.5047, 0.5668], ["N", 0.5023, 0.8331, 0.5633], ["N", 0.503, 0.3346, 0.563], ["N", 0.6689, 0.6643, 0.5651], ["N", 0.8401, 0.0016, 0.5658], ["N", 0.6747, 0.1698, 0.5644], ["N", 0.8421, 0.5024, 0.5663], ["N", 0.9936, 0.8287, 0.563], ["N", 0.001, 0.3385, 0.5654], ["Ga", 0.1659, 0.6678, 0.5247], ["Ga", 0.3345, 0.0009, 0.5233], ["Ga", 0.1666, 0.1659, 0.5237], ["Ga", 0.334, 0.5, 0.5247], ["Ga", 0.5004, 0.8335, 0.5234], ["Ga", 0.5003, 0.3333, 0.5239], ["Ga", 0.6676, 0.6656, 0.5247], ["Ga", 0.8355, 0.0009, 0.5249], ["Ga", 0.6682, 0.1678, 0.5242], ["Ga", 0.8352, 0.501, 0.5254], ["Ga", 0.9981, 0.8328, 0.5238], ["Ga", 0.9995, 0.3343, 0.5248], ["N", 0.0, 0.5, 0.5111], ["N", 0.1667, 0.8333, 0.5111], ["N", 0.0, 0.0, 0.5111], ["N", 0.1667, 0.3333, 0.5111], ["N", 0.3333, 0.6667, 0.5111], ["N", 0.3333, 0.1667, 0.5111], ["N", 0.5, 0.5, 0.5111], ["N", 0.6667, 0.8333, 0.5111], ["N", 0.5, 0.0, 0.5111], ["N", 0.6667, 0.3333, 0.5111], ["N", 0.8333, 0.6667, 0.5111], ["N", 0.8333, 0.1667, 0.5111], ["Ga", 0.0, 0.5, 0.4708], ["Ga", 0.1667, 0.8333, 0.4708], ["Ga", 0.0, 0.0, 0.4708], ["Ga", 0.1667, 0.3333, 0.4708], ["Ga", 0.3333, 0.6667, 0.4708], ["Ga", 0.3333, 0.1667, 0.4708], ["Ga", 0.5, 0.5, 0.4708], ["Ga", 0.6667, 0.8333, 0.4708], ["Ga", 0.5, 0.0, 0.4708], ["Ga", 0.6667, 0.3333, 0.4708], ["Ga", 0.8333, 0.6667, 0.4708], ["Ga", 0.8333, 0.1667, 0.4708], ["N", 0.1667, 0.6667, 0.4576], ["N", 0.3333, 1.0, 0.4576], ["N", 0.1667, 0.1667, 0.4576], ["N", 0.3333, 0.5, 0.4576], ["N", 0.5, 0.8333, 0.4576], ["N", 0.5, 0.3333, 0.4576], ["N", 0.6667, 0.6667, 0.4576], ["N", 0.8333, 1.0, 0.4576], ["N", 0.6667, 0.1667, 0.4576], ["N", 0.8333, 0.5, 0.4576], ["N", 0.0, 0.8333, 0.4576], ["N", 1.0, 0.3333, 0.4576], ["Ga", 0.1667, 0.6667, 0.4173], ["Ga", 0.3333, 1.0, 0.4173], ["Ga", 0.1667, 0.1667, 0.4173], ["Ga", 0.3333, 0.5, 0.4173], ["Ga", 0.5, 0.8333, 0.4173], ["Ga", 0.5, 0.3333, 0.4173], ["Ga", 0.6667, 0.6667, 0.4173], ["Ga", 0.8333, 1.0, 0.4173], ["Ga", 0.6667, 0.1667, 0.4173], ["Ga", 0.8333, 0.5, 0.4173], ["Ga", 0.0, 0.8333, 0.4173], ["Ga", 1.0, 0.3333, 0.4173], ["N", 0.0, 0.5, 0.4041], ["N", 0.1667, 0.8333, 0.4041], ["N", 0.0, 0.0, 0.4041], ["N", 0.1667, 0.3333, 0.4041], ["N", 0.3333, 0.6667, 0.4041], ["N", 0.3333, 0.1667, 0.4041], ["N", 0.5, 0.5, 0.4041], ["N", 0.6667, 0.8333, 0.4041], ["N", 0.5, 0.0, 0.4041], ["N", 0.6667, 0.3333, 0.4041], ["N", 0.8333, 0.6667, 0.4041], ["N", 0.8333, 0.1667, 0.4041], ["Ga", 0.0, 0.5, 0.3638], ["Ga", 0.1667, 0.8333, 0.3638], ["Ga", 0.0, 0.0, 0.3638], ["Ga", 0.1667, 0.3333, 0.3638], ["Ga", 0.3333, 0.6667, 0.3638], ["Ga", 0.3333, 0.1667, 0.3638], ["Ga", 0.5, 0.5, 0.3638], ["Ga", 0.6667, 0.8333, 0.3638], ["Ga", 0.5, 0.0, 0.3638], ["Ga", 0.6667, 0.3333, 0.3638], ["Ga", 0.8333, 0.6667, 0.3638], ["Ga", 0.8333, 0.1667, 0.3638], ["N", 0.1667, 0.6667, 0.3506], ["N", 0.3333, 1.0, 0.3506], ["N", 0.1667, 0.1667, 0.3506], ["N", 0.3333, 0.5, 0.3506], ["N", 0.5, 0.8333, 0.3506], ["N", 0.5, 0.3333, 0.3506], ["N", 0.6667, 0.6667, 0.3506], ["N", 0.8333, 1.0, 0.3506], ["N", 0.6667, 0.1667, 0.3506], ["N", 0.8333, 0.5, 0.3506], ["N", 0.0, 0.8333, 0.3506], ["N", 1.0, 0.3333, 0.3506], ["H", 0.3333, 1.0, 0.3296], ["H", 0.1667, 0.1667, 0.3296], ["H", 0.3333, 0.5, 0.3296], ["H", 0.5, 0.8333, 0.3296], ["H", 0.6667, 0.6667, 0.3296], ["H", 0.6667, 0.1667, 0.3296], ["H", 0.8333, 0.5, 0.3296], ["H", 0.0, 0.8333, 0.3296], ["H", 1.0, 0.3333, 0.3296], ["Ga", 0.9983, 0.5023, 0.9992], ["Ga", 0.1623, 0.8316, 0.9984], ["Ga", 0.0008, 0.0064, 0.001], ["Ga", 0.167, 0.3345, 0.9985], ["Ga", 0.3293, 0.6664, 0.0014], ["Ga", 0.3306, 0.1632, 0.9965], ["Ga", 0.4926, 0.5015, 0.0018], ["Ga", 0.6654, 0.8314, 0.0014], ["Ga", 0.4951, 0.9959, 0.9999], ["Ga", 0.664, 0.3335, 0.0068], ["Ga", 0.8308, 0.6708, 0.0028], ["Ga", 0.8302, 0.165, 0.9991], ["N", 0.1618, 0.6674, 0.0135], ["N", 0.3292, 0.9974, 0.012], ["N", 0.1721, 0.171, 0.013], ["N", 0.327, 0.4991, 0.0154], ["N", 0.4997, 0.832, 0.0138], ["N", 0.4954, 0.3322, 0.0122], ["N", 0.664, 0.6659, 0.0142], ["N", 0.83, 0.0003, 0.0139], ["N", 0.6625, 0.1656, 0.0135], ["N", 0.8298, 0.5019, 0.0142], ["N", 0.999, 0.8374, 0.0135], ["N", 0.9962, 0.333, 0.0114], ["Ga", 0.1663, 0.6672, 0.0533], ["Ga", 0.3323, 0.9996, 0.0525], ["Ga", 0.1685, 0.1683, 0.0529], ["Ga", 0.3316, 0.4997, 0.0541], ["Ga", 0.4998, 0.8327, 0.0537], ["Ga", 0.497, 0.3325, 0.0536], ["Ga", 0.6661, 0.6668, 0.0542], ["Ga", 0.8332, 0.0001, 0.0536], ["Ga", 0.6663, 0.1646, 0.054], ["Ga", 0.8347, 0.5013, 0.0546], ["Ga", 0.0014, 0.8351, 0.0536], ["Ga", 0.0004, 0.3334, 0.0524], ["N", 0.0, 0.5, 0.0667], ["N", 0.1667, 0.8333, 0.0667], ["N", 0.0, 0.0, 0.0667], ["N", 0.1667, 0.3333, 0.0667], ["N", 0.3333, 0.6667, 0.0667], ["N", 0.3333, 0.1667, 0.0667], ["N", 0.5, 0.5, 0.0667], ["N", 0.6667, 0.8333, 0.0667], ["N", 0.5, 0.0, 0.0667], ["N", 0.6667, 0.3333, 0.0667], ["N", 0.8333, 0.6667, 0.0667], ["N", 0.8333, 0.1667, 0.0667], ["Ga", 0.0, 0.5, 0.107], ["Ga", 0.1667, 0.8333, 0.107], ["Ga", 0.0, 0.0, 0.107], ["Ga", 0.1667, 0.3333, 0.107], ["Ga", 0.3333, 0.6667, 0.107], ["Ga", 0.3333, 0.1667, 0.107], ["Ga", 0.5, 0.5, 0.107], ["Ga", 0.6667, 0.8333, 0.107], ["Ga", 0.5, 0.0, 0.107], ["Ga", 0.6667, 0.3333, 0.107], ["Ga", 0.8333, 0.6667, 0.107], ["Ga", 0.8333, 0.1667, 0.107], ["N", 0.1667, 0.6667, 0.1201], ["N", 0.3333, 1.0, 0.1201], ["N", 0.1667, 0.1667, 0.1201], ["N", 0.3333, 0.5, 0.1201], ["N", 0.5, 0.8333, 0.1201], ["N", 0.5, 0.3333, 0.1201], ["N", 0.6667, 0.6667, 0.1201], ["N", 0.8333, 1.0, 0.1201], ["N", 0.6667, 0.1667, 0.1201], ["N", 0.8333, 0.5, 0.1201], ["N", 0.0, 0.8333, 0.1201], ["N", 1.0, 0.3333, 0.1201], ["Ga", 0.1667, 0.6667, 0.1604], ["Ga", 0.3333, 1.0, 0.1604], ["Ga", 0.1667, 0.1667, 0.1604], ["Ga", 0.3333, 0.5, 0.1604], ["Ga", 0.5, 0.8333, 0.1604], ["Ga", 0.5, 0.3333, 0.1604], ["Ga", 0.6667, 0.6667, 0.1604], ["Ga", 0.8333, 1.0, 0.1604], ["Ga", 0.6667, 0.1667, 0.1604], ["Ga", 0.8333, 0.5, 0.1604], ["Ga", 0.0, 0.8333, 0.1604], ["Ga", 1.0, 0.3333, 0.1604], ["N", 0.0, 0.5, 0.1736], ["N", 0.1667, 0.8333, 0.1736], ["N", 0.0, 0.0, 0.1736], ["N", 0.1667, 0.3333, 0.1736], ["N", 0.3333, 0.6667, 0.1736], ["N", 0.3333, 0.1667, 0.1736], ["N", 0.5, 0.5, 0.1736], ["N", 0.6667, 0.8333, 0.1736], ["N", 0.5, 0.0, 0.1736], ["N", 0.6667, 0.3333, 0.1736], ["N", 0.8333, 0.6667, 0.1736], ["N", 0.8333, 0.1667, 0.1736], ["Ga", 0.0, 0.5, 0.2139], ["Ga", 0.1667, 0.8333, 0.2139], ["Ga", 0.0, 0.0, 0.2139], ["Ga", 0.1667, 0.3333, 0.2139], ["Ga", 0.3333, 0.6667, 0.2139], ["Ga", 0.3333, 0.1667, 0.2139], ["Ga", 0.5, 0.5, 0.2139], ["Ga", 0.6667, 0.8333, 0.2139], ["Ga", 0.5, 0.0, 0.2139], ["Ga", 0.6667, 0.3333, 0.2139], ["Ga", 0.8333, 0.6667, 0.2139], ["Ga", 0.8333, 0.1667, 0.2139], ["N", 0.1667, 0.6667, 0.2271], ["N", 0.3333, 1.0, 0.2271], ["N", 0.1667, 0.1667, 0.2271], ["N", 0.3333, 0.5, 0.2271], ["N", 0.5, 0.8333, 0.2271], ["N", 0.5, 0.3333, 0.2271], ["N", 0.6667, 0.6667, 0.2271], ["N", 0.8333, 1.0, 0.2271], ["N", 0.6667, 0.1667, 0.2271], ["N", 0.8333, 0.5, 0.2271], ["N", 0.0, 0.8333, 0.2271], ["N", 1.0, 0.3333, 0.2271], ["H", 0.3333, 1.0, 0.2481], ["H", 0.1667, 0.1667, 0.2481], ["H", 0.3333, 0.5, 0.2481], ["H", 0.5, 0.8333, 0.2481], ["H", 0.6667, 0.6667, 0.2481], ["H", 0.6667, 0.1667, 0.2481], ["H", 0.8333, 0.5, 0.2481], ["H", 0.0, 0.8333, 0.2481], ["H", 1.0, 0.3333, 0.2481], ["Si", 0.5003, 0.5087, 0.9148], ["Si", 0.6779, 0.0852, 0.778], ["O", 0.305, 0.6161, 0.7861], ["O", 0.8467, 0.7879, 0.6674], ["O", 0.1155, 0.8035, 0.9616], ["O", 0.2339, 0.4075, 0.8212], ["O", 0.5257, 0.0476, 0.7655], ["O", 0.0506, 0.3767, 0.7707], ["O", 0.3154, 0.6505, 0.9642], ["O", 0.9743, 0.3447, 0.8233], ["Si", 0.6129, 0.4505, 0.8648], ["Si", 0.7684, 0.7664, 0.942], ["O", 0.3266, 0.0556, 0.7942], ["Ti", 0.9597, 0.2749, 0.8924], ["O", 0.2121, 0.5669, 0.7226], ["O", 0.6394, 0.7871, 0.7496], ["Si", 0.3344, 0.5233, 0.9533], ["O", 0.5059, 0.9658, 0.9633], ["O", 0.5131, 0.4751, 0.6155], ["O", 0.6511, 0.9844, 0.8044], ["O", 0.2535, 0.4738, 0.6443], ["Si", 0.222, 0.0259, 0.82], ["O", 0.3538, 0.145, 0.9598], ["O", 0.7692, 0.0549, 0.7552], ["O", 0.0653, 0.9224, 0.7061], ["O", 0.3798, 0.2006, 0.6131], ["O", 0.0784, 0.8494, 0.7567], ["Si", 0.5212, 0.3397, 0.6253], ["O", 0.6403, 0.5394, 0.8366], ["O", 0.6276, 0.9734, 0.9096], ["O", 0.9541, 0.5249, 0.9641], ["Si", 0.6048, 0.0463, 0.6853], ["O", 0.0741, 0.5253, 0.6175], ["O", 0.5311, 0.1367, 0.6928], ["O", 0.7303, 0.8042, 0.8237], ["O", 0.4961, 0.3059, 0.6578], ["O", 0.8693, 0.679, 0.6172], ["Si", 0.6494, 0.0374, 0.8788], ["O", 0.3411, 0.9827, 0.6479], ["O", 0.0373, 0.5999, 0.768], ["O", 0.4447, 0.3502, 0.9255], ["O", 0.0735, 0.2614, 0.8676], ["Si", 0.0124, 0.062, 0.9333], ["O", 0.6292, 0.9691, 0.711], ["O", 0.5153, 0.0447, 0.8687], ["O", 0.1042, 0.8502, 0.8152], ["O", 0.6474, 0.8306, 0.6139], ["Ti", 0.9271, 0.3994, 0.7947], ["O", 0.9568, 0.1591, 0.9193], ["O", 0.7344, 0.429, 0.7375], ["Si", 0.7837, 0.9541, 0.6268], ["O", 0.9399, 0.6493, 0.9188], ["O", 0.9165, 0.933, 0.6184], ["O", 0.5684, 0.5284, 0.7441], ["Si", 0.9776, 0.6679, 0.9509], ["O", 0.5203, 0.9194, 0.6636], ["O", 0.9736, 0.5365, 0.7073], ["O", 0.1634, 0.9836, 0.6015], ["O", 0.5593, 0.6057, 0.7915], ["Ti", 0.1703, 0.5465, 0.7598], ["Si", 0.5968, 0.6474, 0.8233], ["Si", 0.8975, 0.828, 0.6995], ["O", 0.8105, 0.9978, 0.6589], ["O", 0.4881, 0.3251, 0.7114], ["Si", 0.4119, 0.0997, 0.7655], ["O", 0.327, 0.7378, 0.6263], ["O", 0.2953, 0.0333, 0.8496], ["O", 0.9386, 0.5756, 0.8135], ["Si", 0.7447, 0.9579, 0.8272], ["O", 0.3817, 0.1157, 0.903], ["O", 0.375, 0.5423, 0.9205], ["Ti", 0.2299, 0.0511, 0.6378], ["O", 0.4562, 0.6442, 0.8342], ["O", 0.1165, 0.2585, 0.6109], ["O", 0.4779, 0.5341, 0.9662], ["O", 0.7583, 0.4842, 0.8801], ["O", 0.9751, 0.4486, 0.8976], ["O", 0.0147, 0.2761, 0.6589], ["O", 0.7859, 0.1924, 0.8792], ["Si", 0.8572, 0.162, 0.6535], ["Si", 0.7193, 0.932, 0.7323], ["O", 0.1994, 0.7895, 0.7138], ["O", 0.8383, 0.6729, 0.713], ["Si", 0.6503, 0.6606, 0.764], ["Si", 0.1992, 0.5866, 0.6398], ["Si", 0.9184, 0.5552, 0.8915], ["O", 0.7591, 0.2502, 0.7856], ["O", 0.1705, 0.6306, 0.6699], ["Si", 0.5632, 0.2951, 0.686], ["O", 0.9028, 0.0785, 0.8243], ["O", 0.6936, 0.8372, 0.9614], ["Si", 0.3357, 0.1825, 0.9284], ["O", 0.203, 0.1932, 0.6543], ["O", 0.5186, 0.9952, 0.6122], ["Ti", 0.9795, 0.7218, 0.782], ["O", 0.6779, 0.9446, 0.8574], ["O", 0.8411, 0.6951, 0.9629], ["O", 0.8344, 0.9163, 0.7143], ["O", 0.1586, 0.1268, 0.8211], ["Si", 0.1581, 0.3023, 0.6425], ["O", 0.7471, 0.1788, 0.6715], ["O", 0.524, 0.503, 0.8823], ["O", 0.2175, 0.6423, 0.8337], ["Si", 0.4241, 0.9059, 0.6373], ["Si", 0.5683, 0.3848, 0.7402], ["Ti", 0.0768, 0.2379, 0.8308], ["Si", 0.9274, 0.8071, 0.6381], ["Si", 0.3045, 0.574, 0.8189], ["O", 0.7259, 0.422, 0.6849], ["Si", 0.821, 0.5179, 0.7103], ["O", 0.6553, 0.6391, 0.924], ["O", 0.4926, 0.2693, 0.7639], ["O", 0.3106, 0.0361, 0.7385], ["Ti", 0.0843, 0.6891, 0.8355], ["O", 0.8088, 0.6936, 0.7727], ["O", 0.1696, 0.1198, 0.922], ["Si", 0.1663, 0.9027, 0.7279], ["O", 0.7856, 0.1406, 0.9625], ["O", 0.658, 0.3377, 0.6144], ["O", 0.0191, 0.672, 0.8692], ["O", 0.8221, 0.1215, 0.6185], ["Si", 0.4254, 0.1221, 0.8709], ["O", 0.0843, 0.8799, 0.6486], ["O", 0.2008, 0.3734, 0.9618], ["O", 0.5187, 0.283, 0.8601], ["Si", 0.1409, 0.6308, 0.7025], ["O", 0.0085, 0.0636, 0.9661], ["O", 0.894, 0.8954, 0.9254], ["Ti", 0.6547, 0.9869, 0.9463]]}, "structure_after_r2scan": {"lattice_angstrom": [[9.567, 5.524, 0.0], [-9.567, 5.524, 0.0], [0.0, 0.0, 48.565]], "sites_fractional": [["Ga", 0.011, 0.5065, 0.581], ["Ga", 0.1687, 0.85, 0.5756], ["Ga", 0.0141, 0.998, 0.5793], ["Ga", 0.1662, 0.3286, 0.577], ["Ga", 0.3367, 0.6755, 0.5773], ["Ga", 0.3351, 0.164, 0.5758], ["Ga", 0.5035, 0.4967, 0.5789], ["Ga", 0.6663, 0.8288, 0.576], ["Ga", 0.5068, 0.0027, 0.5753], ["Ga", 0.6709, 0.3341, 0.5771], ["Ga", 0.8373, 0.6648, 0.5792], ["Ga", 0.8387, 0.1667, 0.578], ["N", 0.1712, 0.6774, 0.5661], ["N", 0.3429, 0.0026, 0.5624], ["N", 0.1702, 0.1668, 0.5628], ["N", 0.3348, 0.504, 0.5671], ["N", 0.5024, 0.8316, 0.5633], ["N", 0.5041, 0.3344, 0.5629], ["N", 0.6694, 0.6632, 0.5652], ["N", 0.8403, 0.0005, 0.5658], ["N", 0.6755, 0.1691, 0.5643], ["N", 0.8425, 0.5013, 0.5661], ["N", 0.9943, 0.8282, 0.5628], ["N", 0.0015, 0.3369, 0.5654], ["Ga", 0.1665, 0.6679, 0.5248], ["Ga", 0.3345, 0.0008, 0.5232], ["Ga", 0.1667, 0.1658, 0.5237], ["Ga", 0.334, 0.5003, 0.5251], ["Ga", 0.5, 0.8329, 0.5235], ["Ga", 0.5005, 0.3335, 0.5239], ["Ga", 0.6675, 0.6654, 0.5248], ["Ga", 0.8354, 0.0007, 0.525], ["Ga", 0.6684, 0.1678, 0.5242], ["Ga", 0.8352, 0.5008, 0.5254], ["Ga", 0.9982, 0.8328, 0.5237], ["Ga", 0.9994, 0.334, 0.5249], ["N", 0.0, 0.5, 0.5111], ["N", 0.1667, 0.8333, 0.5111], ["N", 0.0, 0.0, 0.5111], ["N", 0.1667, 0.3333, 0.5111], ["N", 0.3333, 0.6667, 0.5111], ["N", 0.3333, 0.1667, 0.5111], ["N", 0.5, 0.5, 0.5111], ["N", 0.6667, 0.8333, 0.5111], ["N", 0.5, 0.0, 0.5111], ["N", 0.6667, 0.3333, 0.5111], ["N", 0.8333, 0.6667, 0.5111], ["N", 0.8333, 0.1667, 0.5111], ["Ga", 0.0, 0.5, 0.4708], ["Ga", 0.1667, 0.8333, 0.4708], ["Ga", 0.0, 0.0, 0.4708], ["Ga", 0.1667, 0.3333, 0.4708], ["Ga", 0.3333, 0.6667, 0.4708], ["Ga", 0.3333, 0.1667, 0.4708], ["Ga", 0.5, 0.5, 0.4708], ["Ga", 0.6667, 0.8333, 0.4708], ["Ga", 0.5, 0.0, 0.4708], ["Ga", 0.6667, 0.3333, 0.4708], ["Ga", 0.8333, 0.6667, 0.4708], ["Ga", 0.8333, 0.1667, 0.4708], ["N", 0.1667, 0.6667, 0.4576], ["N", 0.3333, 1.0, 0.4576], ["N", 0.1667, 0.1667, 0.4576], ["N", 0.3333, 0.5, 0.4576], ["N", 0.5, 0.8333, 0.4576], ["N", 0.5, 0.3333, 0.4576], ["N", 0.6667, 0.6667, 0.4576], ["N", 0.8333, 1.0, 0.4576], ["N", 0.6667, 0.1667, 0.4576], ["N", 0.8333, 0.5, 0.4576], ["N", 0.0, 0.8333, 0.4576], ["N", 1.0, 0.3333, 0.4576], ["Ga", 0.1667, 0.6667, 0.4173], ["Ga", 0.3333, 1.0, 0.4173], ["Ga", 0.1667, 0.1667, 0.4173], ["Ga", 0.3333, 0.5, 0.4173], ["Ga", 0.5, 0.8333, 0.4173], ["Ga", 0.5, 0.3333, 0.4173], ["Ga", 0.6667, 0.6667, 0.4173], ["Ga", 0.8333, 1.0, 0.4173], ["Ga", 0.6667, 0.1667, 0.4173], ["Ga", 0.8333, 0.5, 0.4173], ["Ga", 0.0, 0.8333, 0.4173], ["Ga", 1.0, 0.3333, 0.4173], ["N", 0.0, 0.5, 0.4041], ["N", 0.1667, 0.8333, 0.4041], ["N", 0.0, 0.0, 0.4041], ["N", 0.1667, 0.3333, 0.4041], ["N", 0.3333, 0.6667, 0.4041], ["N", 0.3333, 0.1667, 0.4041], ["N", 0.5, 0.5, 0.4041], ["N", 0.6667, 0.8333, 0.4041], ["N", 0.5, 0.0, 0.4041], ["N", 0.6667, 0.3333, 0.4041], ["N", 0.8333, 0.6667, 0.4041], ["N", 0.8333, 0.1667, 0.4041], ["Ga", 0.0, 0.5, 0.3638], ["Ga", 0.1667, 0.8333, 0.3638], ["Ga", 0.0, 0.0, 0.3638], ["Ga", 0.1667, 0.3333, 0.3638], ["Ga", 0.3333, 0.6667, 0.3638], ["Ga", 0.3333, 0.1667, 0.3638], ["Ga", 0.5, 0.5, 0.3638], ["Ga", 0.6667, 0.8333, 0.3638], ["Ga", 0.5, 0.0, 0.3638], ["Ga", 0.6667, 0.3333, 0.3638], ["Ga", 0.8333, 0.6667, 0.3638], ["Ga", 0.8333, 0.1667, 0.3638], ["N", 0.1667, 0.6667, 0.3506], ["N", 0.3333, 1.0, 0.3506], ["N", 0.1667, 0.1667, 0.3506], ["N", 0.3333, 0.5, 0.3506], ["N", 0.5, 0.8333, 0.3506], ["N", 0.5, 0.3333, 0.3506], ["N", 0.6667, 0.6667, 0.3506], ["N", 0.8333, 1.0, 0.3506], ["N", 0.6667, 0.1667, 0.3506], ["N", 0.8333, 0.5, 0.3506], ["N", 0.0, 0.8333, 0.3506], ["N", 1.0, 0.3333, 0.3506], ["H", 0.3333, 1.0, 0.3296], ["H", 0.1667, 0.1667, 0.3296], ["H", 0.3333, 0.5, 0.3296], ["H", 0.5, 0.8333, 0.3296], ["H", 0.6667, 0.6667, 0.3296], ["H", 0.6667, 0.1667, 0.3296], ["H", 0.8333, 0.5, 0.3296], ["H", 0.0, 0.8333, 0.3296], ["H", 1.0, 0.3333, 0.3296], ["Ga", 0.997, 0.5015, 0.9992], ["Ga", 0.1601, 0.8303, 0.998], ["Ga", 0.9995, 0.0057, 0.0007], ["Ga", 0.1661, 0.3341, 0.9985], ["Ga", 0.3282, 0.6658, 0.001], ["Ga", 0.3294, 0.162, 0.9961], ["Ga", 0.4915, 0.5009, 0.0017], ["Ga", 0.6648, 0.8308, 0.001], ["Ga", 0.4944, 0.9952, 0.9996], ["Ga", 0.6637, 0.3335, 0.0063], ["Ga", 0.8299, 0.6701, 0.0026], ["Ga", 0.8291, 0.1643, 0.999], ["N", 0.1612, 0.6671, 0.0134], ["N", 0.3281, 0.9963, 0.0117], ["N", 0.1708, 0.1701, 0.0127], ["N", 0.3263, 0.4989, 0.0154], ["N", 0.499, 0.8313, 0.0136], ["N", 0.4944, 0.3313, 0.012], ["N", 0.6633, 0.6656, 0.014], ["N", 0.829, 0.9996, 0.0138], ["N", 0.6614, 0.1652, 0.0133], ["N", 0.8291, 0.5019, 0.0143], ["N", 0.9977, 0.8368, 0.0134], ["N", 0.9954, 0.3326, 0.0114], ["Ga", 0.1663, 0.6672, 0.0531], ["Ga", 0.332, 0.9993, 0.0523], ["Ga", 0.1682, 0.1682, 0.0527], ["Ga", 0.3314, 0.4997, 0.0541], ["Ga", 0.4997, 0.8325, 0.0535], ["Ga", 0.4968, 0.3324, 0.0534], ["Ga", 0.6661, 0.667, 0.054], ["Ga", 0.833, 1.0, 0.0535], ["Ga", 0.6661, 0.1645, 0.0538], ["Ga", 0.8345, 0.5014, 0.0545], ["Ga", 0.0012, 0.835, 0.0534], ["Ga", 0.0002, 0.3334, 0.0524], ["N", 0.0, 0.5, 0.0667], ["N", 0.1667, 0.8333, 0.0667], ["N", 0.0, 0.0, 0.0667], ["N", 0.1667, 0.3333, 0.0667], ["N", 0.3333, 0.6667, 0.0667], ["N", 0.3333, 0.1667, 0.0667], ["N", 0.5, 0.5, 0.0667], ["N", 0.6667, 0.8333, 0.0667], ["N", 0.5, 0.0, 0.0667], ["N", 0.6667, 0.3333, 0.0667], ["N", 0.8333, 0.6667, 0.0667], ["N", 0.8333, 0.1667, 0.0667], ["Ga", 0.0, 0.5, 0.107], ["Ga", 0.1667, 0.8333, 0.107], ["Ga", 0.0, 0.0, 0.107], ["Ga", 0.1667, 0.3333, 0.107], ["Ga", 0.3333, 0.6667, 0.107], ["Ga", 0.3333, 0.1667, 0.107], ["Ga", 0.5, 0.5, 0.107], ["Ga", 0.6667, 0.8333, 0.107], ["Ga", 0.5, 0.0, 0.107], ["Ga", 0.6667, 0.3333, 0.107], ["Ga", 0.8333, 0.6667, 0.107], ["Ga", 0.8333, 0.1667, 0.107], ["N", 0.1667, 0.6667, 0.1201], ["N", 0.3333, 1.0, 0.1201], ["N", 0.1667, 0.1667, 0.1201], ["N", 0.3333, 0.5, 0.1201], ["N", 0.5, 0.8333, 0.1201], ["N", 0.5, 0.3333, 0.1201], ["N", 0.6667, 0.6667, 0.1201], ["N", 0.8333, 1.0, 0.1201], ["N", 0.6667, 0.1667, 0.1201], ["N", 0.8333, 0.5, 0.1201], ["N", 0.0, 0.8333, 0.1201], ["N", 1.0, 0.3333, 0.1201], ["Ga", 0.1667, 0.6667, 0.1604], ["Ga", 0.3333, 1.0, 0.1604], ["Ga", 0.1667, 0.1667, 0.1604], ["Ga", 0.3333, 0.5, 0.1604], ["Ga", 0.5, 0.8333, 0.1604], ["Ga", 0.5, 0.3333, 0.1604], ["Ga", 0.6667, 0.6667, 0.1604], ["Ga", 0.8333, 1.0, 0.1604], ["Ga", 0.6667, 0.1667, 0.1604], ["Ga", 0.8333, 0.5, 0.1604], ["Ga", 0.0, 0.8333, 0.1604], ["Ga", 1.0, 0.3333, 0.1604], ["N", 0.0, 0.5, 0.1736], ["N", 0.1667, 0.8333, 0.1736], ["N", 0.0, 0.0, 0.1736], ["N", 0.1667, 0.3333, 0.1736], ["N", 0.3333, 0.6667, 0.1736], ["N", 0.3333, 0.1667, 0.1736], ["N", 0.5, 0.5, 0.1736], ["N", 0.6667, 0.8333, 0.1736], ["N", 0.5, 0.0, 0.1736], ["N", 0.6667, 0.3333, 0.1736], ["N", 0.8333, 0.6667, 0.1736], ["N", 0.8333, 0.1667, 0.1736], ["Ga", 0.0, 0.5, 0.2139], ["Ga", 0.1667, 0.8333, 0.2139], ["Ga", 0.0, 0.0, 0.2139], ["Ga", 0.1667, 0.3333, 0.2139], ["Ga", 0.3333, 0.6667, 0.2139], ["Ga", 0.3333, 0.1667, 0.2139], ["Ga", 0.5, 0.5, 0.2139], ["Ga", 0.6667, 0.8333, 0.2139], ["Ga", 0.5, 0.0, 0.2139], ["Ga", 0.6667, 0.3333, 0.2139], ["Ga", 0.8333, 0.6667, 0.2139], ["Ga", 0.8333, 0.1667, 0.2139], ["N", 0.1667, 0.6667, 0.2271], ["N", 0.3333, 1.0, 0.2271], ["N", 0.1667, 0.1667, 0.2271], ["N", 0.3333, 0.5, 0.2271], ["N", 0.5, 0.8333, 0.2271], ["N", 0.5, 0.3333, 0.2271], ["N", 0.6667, 0.6667, 0.2271], ["N", 0.8333, 1.0, 0.2271], ["N", 0.6667, 0.1667, 0.2271], ["N", 0.8333, 0.5, 0.2271], ["N", 0.0, 0.8333, 0.2271], ["N", 1.0, 0.3333, 0.2271], ["H", 0.3333, 1.0, 0.2481], ["H", 0.1667, 0.1667, 0.2481], ["H", 0.3333, 0.5, 0.2481], ["H", 0.5, 0.8333, 0.2481], ["H", 0.6667, 0.6667, 0.2481], ["H", 0.6667, 0.1667, 0.2481], ["H", 0.8333, 0.5, 0.2481], ["H", 0.0, 0.8333, 0.2481], ["H", 1.0, 0.3333, 0.2481], ["Si", 0.4953, 0.5036, 0.9143], ["Si", 0.6734, 0.0765, 0.7772], ["O", 0.3012, 0.6065, 0.7852], ["O", 0.8441, 0.7797, 0.6667], ["O", 0.1102, 0.7983, 0.9614], ["O", 0.229, 0.3979, 0.8206], ["O", 0.5202, 0.0375, 0.765], ["O", 0.045, 0.3662, 0.7694], ["O", 0.3123, 0.6468, 0.964], ["O", 0.9707, 0.3359, 0.8223], ["Si", 0.6071, 0.4435, 0.8646], ["Si", 0.7639, 0.7619, 0.9415], ["O", 0.3218, 0.0494, 0.7933], ["Ti", 0.9549, 0.2668, 0.8914], ["O", 0.212, 0.5608, 0.7215], ["O", 0.637, 0.7781, 0.7498], ["Si", 0.3318, 0.5199, 0.9531], ["O", 0.5037, 0.9625, 0.963], ["O", 0.5126, 0.4699, 0.6157], ["O", 0.6482, 0.9774, 0.8037], ["O", 0.2544, 0.4691, 0.6436], ["Si", 0.2166, 0.0176, 0.8191], ["O", 0.3473, 0.1403, 0.9594], ["O", 0.7646, 0.0463, 0.7543], ["O", 0.063, 0.9168, 0.7055], ["O", 0.3799, 0.1955, 0.6128], ["O", 0.0762, 0.8402, 0.7557], ["Si", 0.5206, 0.3341, 0.6254], ["O", 0.6382, 0.5338, 0.8365], ["O", 0.626, 0.9699, 0.9093], ["O", 0.9492, 0.5203, 0.9641], ["Si", 0.603, 0.0366, 0.685], ["O", 0.0748, 0.5223, 0.6171], ["O", 0.5288, 0.1266, 0.6923], ["O", 0.7251, 0.7965, 0.8228], ["O", 0.4936, 0.2957, 0.6575], ["O", 0.8732, 0.6762, 0.6166], ["Si", 0.6435, 0.029, 0.8781], ["O", 0.3384, 0.9718, 0.6473], ["O", 0.038, 0.593, 0.767], ["O", 0.4414, 0.346, 0.9255], ["O", 0.0743, 0.2586, 0.8674], ["Si", 0.006, 0.056, 0.9328], ["O", 0.6236, 0.9555, 0.7104], ["O", 0.5106, 0.0409, 0.8692], ["O", 0.1004, 0.8412, 0.8143], ["O", 0.6466, 0.8273, 0.614], ["Ti", 0.9243, 0.3901, 0.7934], ["O", 0.9474, 0.1505, 0.9189], ["O", 0.7361, 0.4208, 0.7366], ["Si", 0.7836, 0.9498, 0.6269], ["O", 0.935, 0.642, 0.9185], ["O", 0.9147, 0.9272, 0.618], ["O", 0.5705, 0.5211, 0.7431], ["Si", 0.9727, 0.6625, 0.9505], ["O", 0.5217, 0.9123, 0.6626], ["O", 0.9743, 0.5296, 0.7055], ["O", 0.1624, 0.9788, 0.6018], ["O", 0.5566, 0.593, 0.7909], ["Ti", 0.167, 0.5369, 0.7587], ["Si", 0.5927, 0.639, 0.8226], ["Si", 0.8953, 0.8195, 0.699], ["O", 0.8136, 0.9928, 0.659], ["O", 0.4883, 0.3165, 0.711], ["Si", 0.4088, 0.0926, 0.7649], ["O", 0.3298, 0.7318, 0.6245], ["O", 0.2909, 0.0266, 0.8487], ["O", 0.9375, 0.5678, 0.8123], ["Si", 0.7364, 0.9481, 0.8271], ["O", 0.3726, 0.1108, 0.9023], ["O", 0.3702, 0.5369, 0.9203], ["Ti", 0.2312, 0.0465, 0.6377], ["O", 0.4515, 0.6353, 0.8331], ["O", 0.1145, 0.2529, 0.6108], ["O", 0.4754, 0.5318, 0.966], ["O", 0.7502, 0.4749, 0.8805], ["O", 0.9654, 0.438, 0.8975], ["O", 0.0158, 0.271, 0.659], ["O", 0.7835, 0.1814, 0.877], ["Si", 0.8583, 0.1566, 0.6538], ["Si", 0.7152, 0.9212, 0.7319], ["O", 0.1978, 0.7842, 0.7128], ["O", 0.8384, 0.6643, 0.712], ["Si", 0.6483, 0.6511, 0.7636], ["Si", 0.2009, 0.5821, 0.6391], ["Si", 0.9111, 0.5461, 0.8913], ["O", 0.7551, 0.2418, 0.7845], ["O", 0.1763, 0.6302, 0.669], ["Si", 0.5622, 0.2856, 0.6857], ["O", 0.8948, 0.0702, 0.8264], ["O", 0.6911, 0.834, 0.9611], ["Si", 0.3298, 0.1783, 0.928], ["O", 0.205, 0.1899, 0.654], ["O", 0.5191, 0.9928, 0.6117], ["Ti", 0.9782, 0.7144, 0.7812], ["O", 0.6617, 0.9288, 0.8568], ["O", 0.8365, 0.6906, 0.9625], ["O", 0.8301, 0.9051, 0.714], ["O", 0.1493, 0.115, 0.82], ["Si", 0.1584, 0.2975, 0.6423], ["O", 0.7471, 0.1702, 0.672], ["O", 0.5177, 0.4963, 0.8819], ["O", 0.212, 0.6325, 0.8327], ["Si", 0.4254, 0.9003, 0.6364], ["Si", 0.5701, 0.3772, 0.7397], ["Ti", 0.0709, 0.2291, 0.8306], ["Si", 0.9276, 0.8029, 0.6378], ["Si", 0.2995, 0.5642, 0.8179], ["O", 0.7248, 0.4121, 0.6842], ["Si", 0.8215, 0.5096, 0.7093], ["O", 0.6501, 0.6348, 0.9236], ["O", 0.4934, 0.2624, 0.7634], ["O", 0.3079, 0.0307, 0.7377], ["Ti", 0.0796, 0.6799, 0.8348], ["O", 0.807, 0.6849, 0.7722], ["O", 0.164, 0.1176, 0.9216], ["Si", 0.1645, 0.8966, 0.7271], ["O", 0.7844, 0.1371, 0.9625], ["O", 0.6582, 0.334, 0.6144], ["O", 0.0109, 0.6601, 0.8684], ["O", 0.8219, 0.1173, 0.6189], ["Si", 0.419, 0.1165, 0.8704], ["O", 0.0837, 0.8781, 0.6488], ["O", 0.199, 0.3698, 0.9618], ["O", 0.512, 0.2768, 0.8594], ["Si", 0.1421, 0.6262, 0.7016], ["O", 0.0025, 0.0551, 0.9656], ["O", 0.8896, 0.8891, 0.9246], ["Ti", 0.6532, 0.9848, 0.9461]]}, "definitions": "The barrier for holes is the channel's valence edge less the insulator's, and that for electrons is the insulator's conduction edge less the channel's. By our own rule, the glass's valence edge passes over one filled level for every 20 anions, which in oxides usually puts it 0.2 to 0.7 eV under the highest, and with nitrogen can put it further. Its conduction edge passes over up to as many empty levels that are spread over fewer than ten atoms.", "run_times": ["r²SCAN and HSE06 on the channel's crystal (4 atoms): 11 s on 16 vCPUs (Intel Xeon).", "melt, quench and vibrations of the glass with PET-MAD, 6 runs (120 atoms): 1,881 to 2,859 s each on 4 vCPUs (AMD EPYC).", "r²SCAN relaxation of the glass in the DFT code, 6 runs (120 atoms): 203 to 392 s each on 16 vCPUs (AMD EPYC).", "levels of the glass in the DFT code, once with HSE06 and twice with dielectric-dependent PBE0, 6 runs (120 atoms): 291 to 526 s each on 16 vCPUs (AMD EPYC, Intel Xeon).", "melt and quench of the insulator on the channel with PET-MAD, 10 runs (297 atoms): 1,023 to 2,937 s each on 16 vCPUs (AMD EPYC, Intel Xeon).", "r²SCAN relaxation of the stack in the DFT code, 10 runs (387 atoms): 346 to 816 s each on 16 vCPUs (AMD EPYC, Intel Xeon)."]}